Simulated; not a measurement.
{"formula": "Hf3ZrCu2", "space_group": "P4mm", "property": "plasma frequency and Fermi velocity", "method": {"name": "r²SCAN", "program": "The DFT code and BoltzTraP2 26.3.1", "known_error": "In our tests on 28 metals, its plasma frequencies missed the measured ones by 13% in the median and were mostly too high, most of all in the magnets Fe and FeSn, at 1.7 and 2.6 times the measured."}, "notes": ["BoltzTraP2 interpolated the bands from 1080 irreducible k-points. The sums over the Fermi surface are at 300 K, without spin–orbit coupling. The plasma frequency is Drude's, unscreened. All electrons are taken to have one mean free path λ, which isn't calculated. Correlations that make electrons heavier are left out."], "values": {"plasma_frequency_eV": 3.38, "rms_fermi_velocity_1e5_m_per_s": 4.13, "resistivity_times_mean_free_path_1e-16_ohm_m2": 19.3, "lowest_plasma_frequency_eV": 2.7, "highest_plasma_frequency_eV": 3.67, "resistivity_times_mean_free_path_along_best_axis_1e-16_ohm_m2": 15.9, "resistivity_times_mean_free_path_along_worst_axis_1e-16_ohm_m2": 33.6}, "structure": {"cell": {"a": 3.17, "c": 11.177}, "sites": [["Hf", "1a", 0, 0, 0], ["Hf", "1a", 0, 0, 0.3083], ["Hf", "1b", 0.5, 0.5, 0.4952], ["Zr", "1b", 0.5, 0.5, 0.8087], ["Cu", "1a", 0, 0, 0.645], ["Cu", "1b", 0.5, 0.5, 0.1524]], "relaxed_in": "r²SCAN", "starting_structure": "a calculated one from the Open Quantum Materials Database"}, "ground_state": {"method": "r²SCAN", "program": "dft", "energy_above_hull_meV_per_atom": 0, "magnetic_order": "none"}, "notes_on_the_results": {"notes": ["The plasma frequency is 3.67 eV in the ab plane and 2.70 along c, with a root mean square of 3.38. On their own k-mesh, these sums have 0.48 states per eV and atom at the Fermi level.", "The resistivity times λ is 15.9 × 10⁻¹⁶ Ω m² in the ab plane and 33.6 along c, with a harmonic mean of 19.3."]}, "run_times": {"this_property": ["r²SCAN single point with band energies, 2 runs (6 atoms, 392 k-points): 24 s (bands at 84 k-points) and 27 s (bands at 180 k-points) on 4 vCPUs (AMD EPYC).", "r²SCAN single point with band energies, 5 runs (6 atoms, 392 k-points): from 17 s (bands at 320 k-points) to 36 s (bands at 1,080 k-points) on 16 vCPUs (AMD EPYC), summing to 1.8 min.", "BoltzTraP2, band interpolation and Boltzmann transport, 4 runs (6 atoms, 6 bands): from 3 s (84 irreducible k-points) to 10 s (1,080 irreducible k-points) on 4 vCPUs (AMD EPYC), summing to 22 s.", "Together these used 34 vCPU-minutes."]}}